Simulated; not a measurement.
{"formula": "HfRhCu2", "space_group": "I4/mmm", "property": "Bader charges", "method": {"name": "r²SCAN, with Bader's analysis of the density", "program": "our DFT code", "known_error": "In our tests on over 100 crystals, our DFT code's and VASP's mean charges of an element differed by 0.01 e in the median, and by about 0.3 e at most, in perchlorates, where our DFT code's match a calculation with all the electrons."}, "notes": ["A Bader charge is not an oxidation state: in a salt it's usually smaller, and in an alloy it also counts how the atoms share the space.", "Our own script averages the atoms' charges, and gives any maximum of the density on a bond between two like atoms of a non-metal or metalloid to those atoms.", "Electrons between the atoms, as in an electride, count as an atom's unless the density has a maximum there.", "The values leave out spin–orbit coupling."], "structure": {"cell": {"a": 3.721, "c": 8.217}, "sites": [["Hf", "2a", 0, 0, 0], ["Rh", "2b", 0, 0, 0.5], ["Cu", "4d", 0, 0.5, 0.25]], "relaxed_in": "r²SCAN", "starting_structure": "a calculated one from the Alexandria database"}, "values": {"mean_charges_e": {"Hf": 1.67, "Rh": -1.06, "Cu": -0.31}, "mean_basin_volumes_Å3": {"Hf": 12.4, "Rh": 18.0, "Cu": 13.2}}, "ground_state": {"method": "r²SCAN", "program": "our DFT code", "energy_above_hull_meV_per_atom": 0, "magnetic_order": "none"}, "run_times": {"this_property": ["Our DFT code, r²SCAN single point with Bader charges (4 atoms, 3,888 k-points): 24 s on 4 vCPUs (AMD EPYC)."]}}